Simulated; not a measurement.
{"formula": "LiAgBa2Br6", "space_group": "P2_1/c", "property": "refractive index and optical absorption", "method": {"name": "r²SCAN+rVV10 by independent particles, moved to HSE06's gap, without excitons, local fields, phonons or spin–orbit coupling", "program": "dft", "known_error": "In our tests on 54 crystals with direct gaps over 1.2 eV, it missed the refractive index measured below the gap by 3% on average, while Abbe numbers were about a quarter too high, and absorption near the edge was often only half the measured."}, "notes": ["The onsets rest on HSE06's gap, which is too narrow in such halides, and leave out excitons, which lower a real edge and so take back part of that error. In our tests on five, that gap lay from 1.5 eV under the measured edge of absorption to 0.3 above it.", "The remaining notes are on the crystal's structure and ground state.", "r²SCAN+rVV10 puts Cu's and Ag's filled d levels too high, so such a compound's gap is typically 1 to 2 eV too narrow, and can close."], "values": {"refractive_index_at_long_wavelengths": 1.9, "electronic_permittivity": 3.6, "refractive_index_at_589_nm": 1.94, "refractive_index_at_589_nm_by_polarisation": {"at 19° from a": 1.92, "at 52° from c": 1.94, "along b": 1.95}, "birefringence_at_long_wavelengths": 0.023, "birefringence_at_589_nm": 0.025, "abbe_number": 32, "onset_of_direct_absorption_at_1_per_μm_eV": 5.24, "onset_above_band_gap_eV": 0.77, "onset_of_direct_absorption_at_10_per_μm_eV": 5.62, "direct_absorption_at_589_nm_per_μm": 0, "efficiency_of_an_ideal_solar_cell_0.5_μm_thick_by_direct_absorption_percent": 0.0}, "structure": {"cell": {"a": 6.992, "b": 8.223, "c": 12.356, "beta": 123.69}, "sites": [["Li", "2a", 0, 0, 0], ["Ag", "2d", 0.5, 0, 0.5], ["Ba", "4e", 0.2953, 0.1091, 0.7491], ["Br", "4e", 0.1375, 0.0201, 0.244], ["Br", "4e", 0.214, 0.6884, 0.0527], ["Br", "4e", 0.3767, 0.1747, 0.0503]], "relaxed_in": "r²SCAN+rVV10", "starting_structure": "a calculated one from the Alexandria database"}, "ground_state": {"method": "r²SCAN+rVV10", "program": "dft", "energy_above_hull_meV_per_atom": 11, "magnetic_order": "none"}, "notes_on_the_results": {"notes": ["Every transition is moved up by 0.75 eV, which makes the least direct gap 4.47 eV, as in HSE06. That is also its band gap.", "The transition across r²SCAN+rVV10's least direct gap, at Γ, is forbidden or nearly so: its Kane energy 2|p|²/m is under 0.01 eV. The first transition at that point whose mean Kane energy is 1 eV or more lies 0.97 eV higher.", "Direct absorption that is under 1 per μm, but can still matter in a thick piece, begins at the least direct gap of 4.47 eV.", "The polarisations' onsets lie close together: their spread, from where one reaches 1 per μm to where all do, is 0.06 eV.", "Up to 11 eV, the mean ε₂, smoothed by 0.1 eV, has a peak of 6.1 at 7.9 eV."]}, "run_times": {"this_property": ["HSE06 single point with band energies (20 atoms, 12 k-points, bands at 7 k-points): 90 s on 16 vCPUs (Intel Xeon).", "r²SCAN+rVV10 single point with independent-particle optics (20 atoms, 36 k-points, 208 bands, k·p interpolation between the k-points): 53 s on 16 vCPUs (Intel Xeon).", "r²SCAN+rVV10 single point with independent-particle optics (20 atoms, 36 k-points, 1 k-point for the optics, 71 empty bands): 41 s on 16 vCPUs (Intel Xeon).", "Together these used 49 vCPU-minutes."]}}